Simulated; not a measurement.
{"formula": "TiSiTe", "space_group": "P4/nmm", "property": "Bader charges", "method": {"name": "r²SCAN+rVV10, with Bader's analysis of the density", "program": "our DFT code", "known_error": "In our tests on over 100 crystals, our DFT code's and VASP's mean charges of an element differed by 0.01 e in the median, and by about 0.3 e at most, in perchlorates, where our DFT code's match a calculation with all the electrons."}, "notes": ["A Bader charge is not an oxidation state: in a salt it's usually smaller, and in an alloy it also counts how the atoms share the space.", "Our own script averages the atoms' charges, and gives any maximum of the density on a bond between two like atoms of a non-metal or metalloid to those atoms.", "Electrons between the atoms, as in an electride, count as an atom's unless the density has a maximum there.", "The values leave out spin–orbit coupling."], "structure": {"origin_choice": 2, "cell": {"a": 3.541, "c": 9.628}, "sites": [["Ti", "2c", 0.25, 0.25, 0.2068], ["Si", "2a", 0.75, 0.25, 0], ["Te", "2c", 0.25, 0.25, 0.6593]], "relaxed_in": "r²SCAN+rVV10", "starting_structure": "a calculated one from the Alexandria database"}, "values": {"mean_charges_e": {"Ti": 1.39, "Si": -0.58, "Te": -0.81}, "mean_basin_volumes_Å3": {"Ti": 10.6, "Si": 17.4, "Te": 32.4}}, "ground_state": {"method": "r²SCAN+rVV10", "program": "our DFT code", "energy_above_hull_meV_per_atom": 7, "magnetic_order": "none"}, "run_times": {"this_property": ["Our DFT code, r²SCAN+rVV10 single point with Bader charges (6 atoms, 726 k-points): 17 s on 4 vCPUs (AMD EPYC)."]}}